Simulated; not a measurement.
{"formula": "SrZnGaGe2", "space_group": "I-4m2", "property": "Bader charges", "method": {"name": "r²SCAN, with Bader's analysis of the density", "program": "our DFT code", "known_error": "In our tests on over 100 crystals, our DFT code's and VASP's mean charges of an element differed by 0.01 e in the median, and by about 0.3 e at most, in perchlorates, where our DFT code's match a calculation with all the electrons."}, "notes": ["A Bader charge is not an oxidation state: in a salt it's usually smaller, and in an alloy it also counts how the atoms share the space.", "Our own script averages the atoms' charges, and gives any maximum of the density on a bond between two like atoms of a non-metal or metalloid to those atoms.", "Electrons between the atoms, as in an electride, count as an atom's unless the density has a maximum there."], "values": {"mean_charges_e": {"Sr": 1.41, "Zn": 0.05, "Ga": -0.05, "Ge": -0.71}, "mean_basin_volumes_Å3": {"Sr": 19.6, "Zn": 17.7, "Ga": 19.9, "Ge": 24.5}}, "structure": {"cell": {"a": 4.591, "c": 10.081}, "sites": [["Sr", "2a", 0, 0, 0], ["Zn", "2c", 0, 0.5, 0.25], ["Ga", "2d", 0, 0.5, 0.75], ["Ge", "4e", 0, 0, 0.3738]], "relaxed_in": "r²SCAN", "starting_structure": "a calculated one from the Alexandria database"}, "ground_state": {"method": "r²SCAN", "program": "our DFT code", "energy_above_hull_meV_per_atom": 74, "magnetic_order": "none"}, "run_times": {"this_property": ["Our DFT code, r²SCAN single point with Bader charges (5 atoms, 864 k-points): 19 s on 4 vCPUs (AMD EPYC)."]}}